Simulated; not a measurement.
{"formula": "Sc6AsP5", "space_group": "C2/m", "property": "electric field gradients and quadrupole couplings", "method": {"name": "r²SCAN", "program": "dft", "known_error": "In our tests on 74 crystals, 83 quadrupole couplings of various elements lay typically 10% from the measured ones, and within 25% four times in five, though small ones can be far off."}, "caution": "Some of these results are doubtful; see the notes after them.", "structure": {"cell": {"a": 6.545, "b": 11.336, "c": 6.545, "beta": 109.49}, "sites": [["Sc", "4i", 0.254, 0, 0.7479], ["Sc", "8j", 0.2468, 0.331, 0.7474], ["As", "2a", 0, 0, 0], ["P", "2d", 0, 0.5, 0.5], ["P", "4g", 0, 0.3332, 0], ["P", "4h", 0, 0.1656, 0.5]], "relaxed_in": "r²SCAN", "starting_structure": "a calculated one from the Alexandria database"}, "values": {"sites": null}, "ground_state": {"method": "r²SCAN", "program": "dft", "energy_above_hull_meV_per_atom": 3, "magnetic_order": "none"}, "notes_on_the_results": {"notes": ["The gradients are for atoms at rest. Vzz is the tensor's principal value of largest size, in 10²¹ V/m², and η its asymmetry. C_Q is the size of eQVzz/h, for ⁷⁵As, which has spin 3/2 and Q = +311 mb (Stone, IAEA, INDC(NDS)-0833, 2021). A site's number counts its element's sites in the structure's order. None is given as a value, since a gradient at As didn't settle.", "The gradient at As didn't settle, since its Vzz of about +0.04 changes by 0.10 on a coarser mesh of k-points.", "Vzz at other sites: Sc1 −0.06, Sc2 −0.08, P1 −0.38, P2 +0.04, P3 +0.22.", "At another element's site that isn't called unsure, a coarser mesh of k-points may change the gradient by up to a quarter, or by 0.04 × 10²¹ V/m² where it is small."]}, "run_times": {"this_property": ["r²SCAN single point with electric field gradients, 2 runs (12 atoms): 10 s (448 k-points) and 20 s (840 k-points) on 16 vCPUs (AMD EPYC)."]}}